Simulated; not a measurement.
{"formula": "LaMg5", "space_group": "P6/mmm", "property": "plasma frequency and Fermi velocity", "method": {"name": "r²SCAN", "program": "The DFT code and BoltzTraP2 26.3.1", "known_error": "In our tests on 28 metals, its plasma frequencies missed the measured ones by 13% in the median and were mostly too high, most of all in the magnets Fe and FeSn, at 1.7 and 2.6 times the measured."}, "notes": ["BoltzTraP2 interpolated the bands from 1729 irreducible k-points. The sums over the Fermi surface are at 300 K, without spin–orbit coupling. The plasma frequency is Drude's, unscreened. All electrons are taken to have one mean free path λ, which isn't calculated. Correlations that make electrons heavier are left out."], "values": {"plasma_frequency_eV": 3.5, "rms_fermi_velocity_1e5_m_per_s": 4.87, "resistivity_times_mean_free_path_1e-16_ohm_m2": 20.9, "lowest_plasma_frequency_eV": 3.1, "highest_plasma_frequency_eV": 4.18, "resistivity_times_mean_free_path_along_best_axis_1e-16_ohm_m2": 14.6, "resistivity_times_mean_free_path_along_worst_axis_1e-16_ohm_m2": 26.6}, "structure": {"cell": {"a": 6.057, "c": 4.962}, "sites": [["La", "1a", 0, 0, 0], ["Mg", "2c", "1/3", "2/3", 0], ["Mg", "3g", 0.5, 0, 0.5]], "relaxed_in": "r²SCAN", "starting_structure": "a calculated one from the Alexandria database"}, "ground_state": {"method": "r²SCAN", "program": "dft", "energy_above_hull_meV_per_atom": 35, "magnetic_order": "none"}, "notes_on_the_results": {"notes": ["The plasma frequency is 3.10 eV in the ab plane and 4.18 along c, with a root mean square of 3.50. On their own k-mesh, these sums have 0.52 states per eV and atom at the Fermi level.", "The resistivity times λ is 26.6 × 10⁻¹⁶ Ω m² in the ab plane and 14.6 along c, with a harmonic mean of 20.9."]}, "run_times": {"this_property": ["r²SCAN single point with band energies, 2 runs (6 atoms, 392 k-points): 7 s (bands at 112 k-points) and 9 s (bands at 60 k-points) on 4 vCPUs (AMD EPYC).", "r²SCAN single point with band energies, 7 runs (6 atoms, 392 k-points): from 6 s (bands at 270 k-points) to 15 s (bands at 1,729 k-points) on 16 vCPUs (AMD EPYC), summing to 55 s.", "BoltzTraP2, band interpolation and Boltzmann transport, 5 runs (6 atoms): from 5 s (7 bands, 60 irreducible k-points) to 30 s (7 bands, 1,729 irreducible k-points) on 4 vCPUs (AMD EPYC), summing to 56 s.", "Together these used 19 vCPU-minutes."]}}